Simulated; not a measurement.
{"formula": "PbGa2Br4", "space_group": "Cmmm", "property": "spin–orbit splittings at the band edges", "method": {"name": "r²SCAN with spin–orbit coupling", "program": "dft", "known_error": "In our tests on 11 semiconductors with no atom heavier than tellurium, r²SCAN's split-off energies were typically 5% under the measured ones (in Carrier and Wei, arXiv:cond-mat/0403409), while its gaps are usually too narrow, and its spin splittings have had only one test against measurement (Sakano et al., arXiv:1205.3005)."}, "notes": ["The bands, and so the gap, were made self-consistent with spin–orbit coupling, with no atom moved.", "The crystal has an inversion, which with time reversal keeps every level twofold, so no band's spins are split.", "Coordinates of k are in the reciprocal axes of the conventional cell.", "The remaining notes are on the crystal's structure and ground state.", "Without spin–orbit coupling, the gap in r²SCAN+rVV10 of a compound of Pb, Bi or Po can be far wider than the real one, as it is in PbTe and Bi₂Te₃.", "With spin–orbit coupling a gap in r²SCAN+rVV10 is usually too narrow, so it needn't be nearer the real one than the gap without."], "values": {"r²SCAN_gap_without_the_coupling_eV": 1.49, "r²SCAN_gap_with_the_coupling_eV": 1.13, "valence_top_at": "zone-boundary point k = (0, 1, 0.5)", "conduction_bottom_at": "Γ", "valence_spin_splitting_meV": 0, "valence_spin_splitting_coefficient_α_eV_Å": 0, "conduction_spin_splitting_meV": 0, "conduction_spin_splitting_coefficient_α_eV_Å": 0}, "structure": {"cell": {"a": 8.578, "b": 12.343, "c": 4.413}, "sites": [["Pb", "2a", 0, 0, 0], ["Ga", "4f", 0.25, 0.25, 0.5], ["Br", "4h", 0.2458, 0, 0.5], ["Br", "4i", 0, 0.2467, 0]], "relaxed_in": "r²SCAN+rVV10", "starting_structure": "a calculated one, made by putting other elements into a structure from the Materials Project or the Crystallography Open Database and relaxing it with the learned potential PET-OMat"}, "ground_state": {"method": "r²SCAN+rVV10", "program": "dft", "energy_above_hull_meV_per_atom": 124, "magnetic_order": "none"}, "notes_on_the_results": {"notes": ["Without the coupling, neither edge is a threefold level that lies clear of the other bands, so no split-off energy is given."]}, "run_times": {"this_property": ["r²SCAN single point, 2 runs (7 atoms): 6 s (45 k-points) and 9 s (180 k-points) on 4 vCPUs (Intel Xeon).", "r²SCAN single point with band energies, 2 runs (7 atoms, 45 k-points): 9 s (bands at 72 k-points) and 9 s (bands at 22 k-points) on 4 vCPUs (Intel Xeon).", "r²SCAN+SOC single point with band energies (7 atoms, 45 k-points, with a search for the band edges over many further k-points): 6 s on 16 vCPUs (Intel Xeon).", "Together these used 3.8 vCPU-minutes."]}}